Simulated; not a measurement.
{"formula": "Cs3MoCl6", "space_group": "P-31c", "property": "Bader charges", "method": {"name": "r²SCAN+U+rVV10 (U = 2.7 eV on Mo), with Bader's analysis of the density", "program": "our DFT code", "known_error": "In our tests on over 100 crystals, our DFT code's and VASP's mean charges of an element differed by 0.01 e in the median, and by about 0.3 e at most, in perchlorates, where our DFT code's match a calculation with all the electrons."}, "notes": ["A Bader charge is not an oxidation state: in a salt it's usually smaller, and in an alloy it also counts how the atoms share the space.", "Our own script averages the atoms' charges, and gives any maximum of the density on a bond between two like atoms of a non-metal or metalloid to those atoms.", "The remaining notes are on the crystal's structure and ground state.", "r²SCAN+U+rVV10 can choose the wrong magnetic order, or give one to a crystal that really has none."], "caution": "The crystal's structure or ground state is in some doubt; see the notes after the results.", "structure": {"cell": {"a": 8.258, "c": 13.38}, "sites": [["Cs", "2a", 0, 0, 0.25], ["Cs", "4f", "1/3", "2/3", 0.567], ["Mo", "2c", "1/3", "2/3", 0.25], ["Cl", "12i", 0.0919, 0.4175, 0.1424]], "relaxed_in": "r²SCAN+U+rVV10 (U = 2.7 eV on Mo)", "starting_structure": "a guess, made by putting other elements into another crystal's structure, and relaxing or resizing it with learned potentials"}, "values": {"mean_charges_e": {"Cs": 0.88, "Mo": 1.76, "Cl": -0.73}, "mean_basin_volumes_Å3": {"Cs": 38.8, "Mo": 14.2, "Cl": 34.1}}, "ground_state": {"method": "r²SCAN+U+rVV10", "program": "our DFT code", "energy_above_hull_meV_per_atom": 56, "magnetic_order": "ferromagnetic", "kind_of_order_is_decided_in_this_method": false}, "notes_on_the_results": {"notes": ["The basins leave out 15% of the cell, where the density is under 0.001 electrons per bohr³.", "The remaining notes are on the crystal's structure and ground state.", "The magnetic order is undecided, since the lowest states are too close to rank with confidence. The spins lie 8.2 Å or more apart and hardly couple, so they would be paramagnetic at all but the lowest temperatures.", "The gap depends on the order: in r²SCAN+U+rVV10 and on the same k-points, another state, with opposed spins and no net moment, has a gap that is 0.10 eV wider.", "The gap in r²SCAN+U+rVV10 may be too narrow, but a U on Mo or W can also open a gap in a crystal that is really a metal."]}, "run_times": {"this_property": ["Our DFT code, r²SCAN+U+rVV10 single point with Bader charges (20 atoms, 75 k-points, spin-polarised): 48 s on 16 vCPUs (Intel Xeon)."]}}